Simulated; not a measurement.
{"formula": "TbScO3", "space_group": "Pnma", "property": "the f ion's valence, multiplet and levels, and the gap that they leave", "method": {"name": "the Hubbard-I limit, starting from the crystal as relaxed in r²SCAN", "program": "Elk 10.2.4; Quantum ESPRESSO 7.5 for the free ion's tabulated level and orbital", "run_in": "PBEsol", "as_run": ["Hubbard-I limit, from all-electron PBEsol without spin in Elk, with Tb's 4f electrons held in its core. The model omits their mixing with the bands, and their crystal field. The count is changed on every Tb at once, so a dilute one's levels may differ."], "by_quantity": ["band gap: PBEsol with Hubbard-I f levels", "effective moment of the f ion: the free ion's multiplets, at 300 K", "position of the lowest empty 4f level, valence of the f ion: Hubbard-I limit"], "in_general": "All-electron PBEsol holds the f electrons in the core. Half an electron more or fewer gives the energy to gain or lose one. The free ion's multiplets are added, scaled to the lanthanides' measured spectra and ionisation energies (NIST). Mixing, crystal field and relaxation are left out. The loss energy is within 0.4 eV of EuO's and Ce₂O₃'s measured gaps, the gain energy 1 eV under Eu₂O₃'s (arXiv:1203.6771, cond-mat/0503667). Elk gives the crystal's levels, Quantum ESPRESSO the free ion's level and orbital, and TRIQS its multiplets. Our own scripts integrate the orbital's repulsion, add these up and choose the valence.", "caveats": ["PBEsol puts the filled bands too high.", "The f level, and any gap that it sets, moves by about 0.3 eV with the size of the sphere in which the f electrons are held.", "Our PAW files hold the 4f electrons of Tb in the core, as those of a trivalent ion, so its 4f moments and levels are left out unless a method treats that shell by name."]}, "notes": ["Hubbard-I limit, from all-electron PBEsol without spin in Elk, with Tb's 4f electrons held in its core. The model omits their mixing with the bands, and their crystal field. The count is changed on every Tb at once, so a dilute one's levels may differ."], "caution": "Some of these results are doubtful; see the notes after them.", "values": {"f_ion's_valence_in_the_Hubbard-I_limit": 3, "energy_to_lift_an_f_electron_into_the_empty_bands_in_the_Hubbard-I_limit_in_eV": 4.4, "energy_to_bring_an_electron_from_the_filled_bands_into_the_f_shell_in_the_Hubbard-I_limit_in_eV": 6.6, "gap_in_the_Hubbard-I_limit_where_it_is_zero_or_a_4f_level_sets_it_in_eV": 4.4, "PBEsol_gap_of_the_bands_other_than_f_at_the_valence_in_the_Hubbard-I_limit_in_eV": 4.6, "free_f_ion's_effective_moment_at_300_K_in_μB": 9.7}, "structure": {"cell": {"a": 5.726, "b": 7.915, "c": 5.434}, "sites": [["Tb", "4c", 0.063, 0.25, 0.4802], ["Sc", "4a", 0, 0, 0], ["O", "4c", 0.4464, 0.25, 0.627], ["O", "8d", 0.1945, 0.5664, 0.6919]], "relaxed_in": "r²SCAN", "starting_structure": "a measured one from the Crystallography Open Database"}, "notes_on_the_results": {"notes": ["Tb is trivalent here, with eight 4f electrons. For each Tb, it would cost 4.4 eV to lift one into the empty bands and 6.6 eV to bring one in from the filled bands.", "With trivalent Tb, the other bands have a gap of 4.6 eV, which PBEsol usually makes 1 to 2 eV too small. PBEsol puts the filled bands too high. With Eu³⁺ filling the cells of 15 hosts, the cost of gaining an electron came out 0.2 to 2 eV under the peak of its charge-transfer absorption in them (Dorenbos, J. Mater. Chem. C 11, 8129, 2023), and least so beside Ti, V or S. The smallest gap is probably that from 4f to the empty bands, here 4.4 eV.", "Before rounding, the two costs add up to 11.0 eV. Of that, 4.6 eV is the bands' gap, and −1.3 eV comes from Hund's rules and spin–orbit coupling. The other 7.8 eV is mostly the screened repulsion U between evenly spread 4f electrons, and partly the Fermi level's shift as the other bands fill or empty.", "The free ion's ground multiplet is ⁷F6, with g = 1.49 and a saturated moment of 9.0 μB, and the next lies 259 meV higher. Its effective moment at 300 K is 9.7 μB.", "Leaving the ion in an excited multiplet gives further strong peaks, which cost up to 7.6 eV more in photoemission (4.5 for the strongest peak), and up to 3.3 eV more in inverse photoemission."], "on_the_method": {"caveats": ["The smallest gap is probably that from 4f to the empty bands, here 4.4 eV."]}}, "run_times": {"this_calculation": ["Elk, PBEsol all-electron ground state with f electrons in the core, 3 runs (20 atoms): 11 min each on 16 vCPUs, summing to 33 min."]}}